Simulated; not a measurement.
{"step": "the O vacancy + H₂ → 2 H on its cations", "site": "a vacancy of O", "place": "0.1 Å into the amorphous Al₂O₃ from interface 1, amorphous ZrO₂ under amorphous Al₂O₃", "stack": "amorphous ZrO₂ on amorphous Al₂O₃", "series": ["the reactions of one O vacancy (at O221, a vacancy of O) in a stack of amorphous ZrO₂ on amorphous Al₂O₃, by the reagent", "the step the O vacancy + H₂ → 2 H on its cations, at the O vacancy of amorphous ZrO₂ in a stack of amorphous ZrO₂ on amorphous Al₂O₃, by its depth at interface 1, amorphous ZrO₂ under amorphous Al₂O₃", "the O vacancy + H₂ → 2 H on its cations, at the vacancy that O221 leaves in a stack of amorphous HfO₂ on amorphous Al₂O₃, and in stacks made from the same glass, by the share of Zr among Hf and Zr"], "model": "The clean cell has 250 atoms and is 11.0 × 11.0 Å in the plane. It repeats 12 Å of amorphous ZrO₂ and 11 Å of amorphous Al₂O₃, with no vacuum. The periodic stack has 12 Å of amorphous ZrO₂ and 11 Å of amorphous Al₂O₃, with two abrupt interfaces and no hydrogen. Both glasses were melted and quenched together, with walls to keep their cations from mixing, on the learned potential NEP89, and then annealed on the learned potential PET-MAD, while a restraint kept the layers from polarising along the normal. This one was chosen from 8 that r²SCAN relaxed, by their energies, gaps, built-in fields and odd coordinations. It was made with Hf, of which Zr then replaced all. r²SCAN aged it by keeping whichever of 294 local disturbances lowered it, and relaxed its atoms and its period at a fixed area. The glass rearranged a little on that replacement, with atoms moving by up to 1.3 Å. It is one model of many possible local structures.", "method": "Plane-wave PAW DFT in our DFT code, with waves that fade out about a cutoff of 510 eV and end at 561, the one k-point (¼, ¼, ¼) and 0.01 eV of Gaussian smearing. A model of springs sketched routes for this step, with its possible partners and the sides from which they meet. PET-MAD and another learned potential followed those, and proposed 2 routes. The meta-GGA r²SCAN took a single point at each one's top, and relaxed the ends of each, with all atoms free in a fixed lattice. It ran a climbing-image nudged elastic band of five inner images on 2 of them, and the one with about the lowest top is given, with a preference for the named bonds and for low ends. That path dipped under an end, so it was run again from the dip. The values in the screened hybrid HSE06, the double range-separated hybrid HISS, r²SCAN+rVV10 and the GGA RPBE are single points on r²SCAN's structures. The periodic images of each stage's fitted dipole are removed by this study's own model of layered dielectrics. Every functional's start, top and end were solved with a search for lower electronic states. This is one step at one site of one model, and another mechanism can be lower. The energies have no vibrations, tunnelling or temperature.", "known_errors": "Against 10 measured activation energies of H₂'s reaction with dangling bonds and of the H's loss, with zero-point terms, HSE06 was 0.35 eV off on average (16% of their size). That missed our marks, but beat predicting no change between like cases. The others' mean misses were: HISS 0.36 eV (17%), r²SCAN 0.39 eV (18%). At the Si and Ge of a channel, its barriers counted from H₂ in the gas were on average 0.33 eV too low (21%), and its energies to free an H atom 0.48 eV too high (18%). Some of the measured barriers count from H₂ dissolved in the oxide, which could move that first error by 0.1 eV (6%) either way. Those are all in Si, SiGe, SiC or SiO₂, and no other material's, passivant's or step's energy was checked. In 162 cases drawn at random, a wider search from another seed found a top over 0.1 eV lower in r²SCAN for 11, by up to 1.05 eV (65% of its barrier). In 124 cases, VASP's r²SCAN barrier on the same structures differed by 0.01 eV on average (0.9%). A site alone was relaxed once from the clean stack's structure, with no search for lower forms. ", "notes": ["In r²SCAN O50 has left its own site at the start, and lies 0.3 Å from the vacancy's. So the vacancy has moved, and the energies that use the start include that move.", "In r²SCAN the path from the start has to climb at least 0.49 eV out of a well past the top, which is more than its barrier. So no rate is given that way.", "In r²SCAN the path passes a well of at least 0.49 eV, so it is more than one step, and only one of its tops was climbed.", "The hybrids' values are single points on r²SCAN's path.", "In HSE06, r²SCAN, r²SCAN+rVV10 and RPBE the start has two electrons in the stack's own bands, or on atoms further from the site. Its energy then may depend on this thin cell, so no barrier or reaction energy uses it.", "In HSE06, HISS, r²SCAN and r²SCAN+rVV10 the top has an electron in the stack's own bands, or on atoms further from the site. Its energy then may depend on this thin cell, so no barrier or reaction energy uses it.", "In HISS the start has an electron in the stack's own bands, or on atoms further from the site. Its energy then may depend on this thin cell, so no barrier or reaction energy uses it.", "In RPBE the top has two electrons in the stack's own bands, or on atoms further from the site. Its energy then may depend on this thin cell, so no barrier or reaction energy uses it."], "conventions": "The reaction energy is the end's less the start's. Each is this route's own local minimum, with the reactants or the products side by side, and their lowest form can lie well under it. Atoms keep their numbers in the clean stack, but for added ones and the site's own H, which follow those, and z runs across the layers. Each near atom is given in one periodic image, so a bond may cross the cell's edge. An IAO charge is an atom's charge in our DFT code's intrinsic atomic orbitals.", "bonds_in_r²SCAN": {"broken": ["Zr22–O53", "O50–Al123", "H251–H252"], "formed": ["Zr2–H251", "Zr2–H252", "Zr15–H252", "Zr17–O50", "Al123–H251"]}, "eV over the neutral site alone and H₂ in the gas": {"end": {"HSE06": -1.61, "HISS": -1.88, "r²SCAN": -1.64, "r²SCAN+rVV10": -1.7, "RPBE": -0.89}}, "paths": {"r²SCAN": {"distance_along_it_angstrom": [0.0, 1.05, 2.72, 4.45, 5.81, 7.54, 9.34], "uncorrected_energy_eV": [0.0, 0.0, 0.16, -1.49, -1.0, -1.37, -1.63], "lengths_angstrom": {"Zr2–H251": [3.64, 4.23, 3.78, 3.75, 3.55, 3.02, 1.94], "Zr2–H252": [4.23, 3.59, 3.27, 2.16, 2.03, 1.98, 2.02], "Zr15–H252": [3.77, 3.56, 2.61, 1.92, 1.95, 1.94, 1.96], "Zr17–O50": [3.37, 3.36, 2.78, 2.34, 2.19, 2.08, 2.09], "Zr22–O53": [2.5, 2.49, 2.35, 2.39, 2.39, 2.68, 2.98], "O50–Al123": [1.84, 1.84, 1.86, 1.89, 2.01, 3.19, 3.36], "Al123–H251": [3.24, 3.27, 2.93, 3.22, 2.15, 1.65, 1.6], "H251–H252": [0.74, 0.74, 0.75, 1.76, 1.97, 1.84, 1.78]}}}, "hydrogen's_vibrations_in_r²SCAN": {"moving_atoms_with_all_others_held": ["H251", "H252"], "harmonic_modes_per_cm": {"start": [220, 305, 437, 574, 707, 4370], "top": ["61i", 386, 625, 651, 726, 4265], "end": [587, 837, 1011, 1201, 1432, 2135]}, "zero_point_energy_to_add_eV": {"barrier": {"H": 0.002, "D": 0.002}, "reverse_barrier": {"H": -0.034, "D": -0.024}, "reaction_energy": {"H": 0.037, "D": 0.026}}}, "electrons_in_HSE06": {"gap of amorphous ZrO₂, eV": 5.06, "start": {"iao_charges": {"H251": -0.01, "H252": 0.05, "Al123": 1.26, "Zr15": 1.59, "Zr2": 1.63}, "hirshfeld_spins": {"Zr23": -0.17, "Zr7": 0.17, "Zr1": 0.17, "Zr29": -0.14}}, "top": {"iao_charges": {"H251": 0.01, "H252": 0.01, "Al123": 1.25, "Zr15": 1.45, "Zr2": 1.59}, "hirshfeld_spins": {"Zr15": -0.29, "Zr7": 0.18, "Zr1": 0.17, "Zr2": -0.1}}, "end": {"iao_charges": {"H251": -0.26, "H252": -0.25, "Al123": 1.19, "Zr15": 1.5, "Zr2": 1.47}, "localised orbitals over the valence edge of amorphous ZrO₂": [{"eV": 0.63, "spin": "both", "filling": 1.0, "largest_shares": {"H252": 0.3, "H251": 0.18, "Zr2": 0.06, "O226": 0.06}}]}}, "ends_in_r²SCAN": {"start": [{"atom": "H251", "bonds_angstrom": {"H252": 0.741}}, {"atom": "H252", "bonds_angstrom": {"H251": 0.741}}, {"atom": "Al123", "bonds_angstrom": {"O100": 1.821, "O188": 1.84, "O50": 1.844, "O116": 1.967, "O201": 1.987}}, {"atom": "Zr15", "bonds_angstrom": {"O179": 1.986, "O103": 2.026, "O44": 2.039, "O50": 2.127, "O226": 2.286, "O66": 2.585}}, {"atom": "Zr2", "bonds_angstrom": {"O48": 2.009, "O210": 2.032, "O226": 2.048, "O247": 2.052, "O50": 2.137}}], "end": [{"atom": "H251", "bonds_angstrom": {"Al123": 1.597, "Zr2": 1.942}, "bond_angles_degrees": [152.9]}, {"atom": "H252", "bonds_angstrom": {"Zr15": 1.958, "Zr2": 2.021}, "bond_angles_degrees": [103.5]}, {"atom": "Al123", "bonds_angstrom": {"H251": 1.597, "O100": 1.764, "O188": 1.789, "O201": 1.901, "O116": 2.086}}, {"atom": "Zr15", "bonds_angstrom": {"H252": 1.958, "O179": 1.98, "O50": 2.014, "O44": 2.049, "O103": 2.131, "O226": 2.37, "O66": 2.737}}, {"atom": "Zr2", "bonds_angstrom": {"H251": 1.942, "H252": 2.021, "O48": 2.067, "O210": 2.1, "O247": 2.165, "O50": 2.184, "O226": 2.219}}]}, "near_atoms_in_r²SCAN_angstrom": {"start": {"H252": [0.07, -0.61, 1.23], "H251": [0.57, -0.24, 0.83], "O82": [1.7, -0.04, -1.12], "O50": [-0.73, 1.86, -0.06], "O117": [-0.24, -2.5, -0.59], "O103": [-0.65, -0.6, -2.42], "Zr15": [-1.74, 0.95, -1.69], "O208": [-1.72, -1.41, 1.52], "Al131": [2.72, 0.49, 0.16], "O116": [0.54, 1.68, 2.46], "Zr22": [1.66, -2.36, -1.13], "Al156": [-2.99, -1.1, 0.3], "Al123": [-1.11, 2.39, 1.66], "Zr2": [0.88, 2.84, -1.07], "O245": [-3.11, 0.54, 1.1], "O247": [2.46, 2.27, 0.12], "O226": [0.06, 1.93, -2.7], "O44": [-2.98, -0.66, -1.47], "Al148": [-1.16, -3.02, 0.85], "O228": [2.79, 0.39, 1.93], "O244": [2.57, -2.07, 0.72], "Zr8": [1.2, 0.0, -3.19], "Al140": [1.54, 0.41, 3.16], "Al159": [-2.36, -0.15, 2.77], "O78": [1.34, -1.39, 3.41], "O188": [-1.88, 1.6, 3.13], "O53": [0.27, -3.22, -3.03], "O179": [-2.37, 1.35, -3.53], "O100": [-0.3, 3.99, 1.99], "O201": [-2.75, 3.23, 0.93], "O66": [-4.12, 1.72, -1.03], "Al152": [1.07, 3.33, 3.05], "Al158": [-4.05, 2.0, 0.74], "O210": [-0.33, 4.47, -0.94], "O48": [2.04, 4.24, -1.92], "Zr17": [-2.35, 4.8, -0.39], "Al149": [-1.62, 2.01, 4.88]}, "top, those over 0.1 Å from the start": {"H252": [0.0, 0.0, 0.0], "H251": [-0.49, -0.19, 0.53], "O50": [-0.94, 2.24, -0.12], "Zr2": [0.84, 2.98, -1.05], "O53": [0.43, -3.08, -3.0], "O201": [-2.9, 3.25, 1.16], "O210": [-0.33, 4.69, -0.96], "Zr17": [-2.32, 4.65, -0.22]}, "end, those over 0.1 Å from the start": {"H252": [-0.18, 1.06, -0.7], "H251": [-0.44, 2.32, 0.54], "O82": [1.8, -0.22, -1.09], "O50": [-1.6, 2.96, -1.41], "O117": [-0.13, -2.63, -0.67], "O103": [-0.65, -0.69, -2.48], "Zr15": [-1.78, 1.0, -1.82], "O208": [-1.61, -1.35, 1.46], "O116": [0.49, 1.67, 2.65], "Zr22": [1.8, -2.37, -1.0], "Al123": [-1.25, 2.57, 1.9], "Zr2": [0.55, 2.92, -1.01], "O247": [2.27, 2.28, 0.12], "O226": [0.14, 1.86, -2.92], "O44": [-3.05, -0.58, -1.49], "O244": [2.62, -2.11, 0.84], "O188": [-1.96, 1.61, 3.23], "O53": [0.1, -3.32, -3.26], "O179": [-2.35, 1.2, -3.71], "O100": [-0.42, 4.07, 2.32], "O201": [-2.8, 3.27, 1.07], "O66": [-4.26, 1.79, -0.98], "Al152": [1.03, 3.33, 3.18], "O210": [-0.19, 4.85, -0.64], "O48": [1.89, 4.21, -1.91], "Zr17": [-2.28, 4.7, -0.47]}}, "other_routes_in_r²SCAN": ["Its top lies 0.00 eV over the given one's."], "run_times": ["r²SCAN relaxation in our DFT code (250 atoms): 46 s on 16 vCPUs (AMD EPYC).", "r²SCAN single point with a search for lower states in our DFT code (250 atoms): 138 s on 16 vCPUs (AMD EPYC).", "sketches of the reaction's routes from a model of springs: 6 s on 2 vCPUs (AMD EPYC).", "searches for saddles and their ends with a learned potential, and not DFT (251 atoms): 25 s on one shared H100.", "search of the reaction's routes with the learned potential PET-MAD (251 atoms): 1,018 s on 16 vCPUs (Intel Xeon).", "r²SCAN single point in our DFT code, 2 runs (251 atoms): 49 to 64 s each on 16 vCPUs (AMD EPYC).", "r²SCAN relaxation of a reaction's end in our DFT code, 4 runs (251 atoms): 143 to 378 s each on 16 vCPUs (AMD EPYC, Intel Xeon).", "r²SCAN elastic band in our DFT code, 2 runs (251 atoms): 3,833 to 4,079 s each on 16 vCPUs (Intel Xeon).", "r²SCAN relaxation of a reaction's end in our DFT code, 3 runs (249 to 251 atoms): 10 to 11 s each on one H100.", "r²SCAN elastic band in our DFT code (251 atoms): 166 s on one H100.", "r²SCAN single point with a search for lower states in our DFT code, 4 runs (249 to 251 atoms): 15 to 43 s each on one H100.", "HSE06 single point with a search for lower states in our DFT code, 5 runs (249 to 251 atoms): 39 to 153 s each on one H100.", "HISS single point with a search for lower states in our DFT code, 5 runs (249 to 251 atoms): 58 to 213 s each on one H100.", "RPBE single point with a search for lower states in our DFT code, 4 runs (249 to 251 atoms): 11 to 37 s each on one H100.", "RPBE single point with a search for lower states in our DFT code (250 atoms): 74 s on 16 vCPUs (AMD EPYC).", "r²SCAN+rVV10 single point with a search for lower states in our DFT code, 4 runs (249 to 251 atoms): 11 to 40 s each on one H100.", "r²SCAN+rVV10 single point with a search for lower states in our DFT code (250 atoms): 220 s on 16 vCPUs (Intel Xeon).", "r²SCAN displacements of hydrogen in our DFT code, 3 runs (251 atoms): 199 to 449 s each on 16 vCPUs (AMD EPYC)."]}